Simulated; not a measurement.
{"formula": "La2NbPt3Si4", "space_group": "P-4m2", "property": "magnetic ground state among collinear orders", "method": {"name": "r²SCAN", "program": "dft", "known_error": "On metals with no moment on V to Ni or in an f shell in our tests, it told rightly whether a magnet has a net moment or is an antiferromagnet in 4 of 7, gave moments to 7 of 18 that have no magnetic order, and made weak magnets' moments several times too large. Its competing phases and elements may have used any of our builds. Put on one zero, their energies agreed within 0.13 meV per atom in nine of ten, but about one magnetic run in fifty ended in another state."}, "notes": ["The moments are spins alone, and a site's is that within a sphere whose radius is about 0.4 of its atom's shortest bond.", "The values with spin–orbit coupling rest on a further run, with no atom moved and the spins started along c. All the others leave it out."], "caution": "Some of these results are doubtful; see the notes after them.", "values": {"magnetic_order": "antiferromagnetic", "kind_of_order_is_decided_in_this_method": false, "net_moment_μB_per_formula_unit": 0.0, "site_moments_μB": {"Nb": [0.13, -0.13]}, "with_spin_orbit": {"sizes_of_spin_moments_μB": {"Nb": 0.14}}, "without_it_on_the_same_k_points": {"sizes_of_spin_moments_μB": {"Nb": 0.16}}, "list_of_orders": [{"order": "the ground state's order (spins opposed in all of the Nb–Nb pairs at 10.30 Å)", "energy_meV_per_magnetic_atom": -1.3}, {"order": "parallel spins", "energy_meV_per_magnetic_atom": 0}]}, "structure": {"cell": {"a": 4.273, "c": 10.299}, "sites": [["La", "2g", 0, 0.5, 0.2623], ["Nb", "1a", 0, 0, 0], ["Pt", "1b", 0.5, 0.5, 0], ["Pt", "2g", 0, 0.5, 0.6152], ["Si", "1c", 0.5, 0.5, 0.5], ["Si", "1d", 0, 0, 0.5], ["Si", "2g", 0, 0.5, 0.8596]], "relaxed_in": "r²SCAN", "starting_structure": "a calculated one from the Alexandria database"}, "ground_state": {"method": "r²SCAN", "program": "dft", "energy_above_hull_meV_per_atom": 47}, "notes_on_the_results": {"notes": ["By their coarse meshes of k-points, the list's energies can be several meV off.", "The magnetic order is undecided, since the lowest states are too close to rank with confidence. The values are for one of them. Spins are parallel out to 9.55 Å, and opposed in all of the Nb–Nb pairs at 10.30 Å and in all at 11.15 Å. The spins form alternating (001) layers, 10.3 Å apart. Only some starts reach its moments, and DFT often gives such a metal moments that the real one lacks, so this one's may not be real.", "This is the lowest state found from seven collinear starts. The list's distances and energies, per Nb, are from rougher runs with fewer k-points, on the structure relaxed from parallel spins. With the full k-points, and relaxed only where that promised a gain, this state lies 1.4 meV per Nb below the state without moments. Relaxing this order promised next to no gain, so its structure is the one to which the parallel start relaxed."]}}